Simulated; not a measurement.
{"formula": "Ba3Pb2(BO3)3Br", "space_group": "C222_1", "property": "electronic permittivity and Born charges", "method": {"name": "HSE06 perturbation theory, with the ions held, on the structure from r²SCAN", "program": "dft", "known_error": "In our tests of HSE06 on 19 crystals without moments, the electronic permittivity was typically 2% from the measured one, and at worst 35% too low."}, "notes": ["The indices and the reflectance, at normal incidence, hold well below the gap and above the vibrations, and the polarisability is by Clausius and Mossotti's relation. A single permittivity is a mean over directions, and the single index and the reflectance follow from the mean electronic permittivity. The principal indices are listed lowest first, and the birefringence is their spread.", "Tensors have x along a and y in the plane of a and b, and a Born tensor is that of the atom at its site's listed position, with a row for each direction of the field. An element's sites are numbered in the structure's order.", "The structure's stability wasn't tested in HSE06.", "The values leave out spin–orbit coupling.", "The remaining notes are on the crystal's structure and ground state.", "The gap in r²SCAN is typically 20 to 30% too narrow, by our tests.", "With spin–orbit coupling a gap in r²SCAN is usually too narrow, so it needn't be nearer the real one than the gap without."], "caution": "Some of these results are doubtful; see the notes after them.", "values": {"electronic_permittivity": 3.55, "refractive_index": 1.88, "principal_refractive_indices": [1.88, 1.881, 1.892], "birefringence": 0.012, "reflectance_below_the_gap": 0.094, "electronic_polarisability_Å3_per_formula_unit": 33.4, "electronic_permittivity_tensor": [[3.53, 0, 0], [0, 3.54, 0], [0, 0, 3.58]], "born_charges_e": [{"site": "Ba1", "mean": 2.8, "tensor": [[2.86, 0, 0], [0, 2.89, 0.36], [0, 0.45, 2.66]]}, {"site": "Ba2", "mean": 2.82, "tensor": [[2.78, 0, -0.17], [0, 2.75, 0], [0, 0, 2.94]]}, {"site": "Ba3", "mean": 2.73, "tensor": [[2.82, 0, -0.38], [0, 2.49, 0], [-0.33, 0, 2.89]]}, {"site": "Pb", "mean": 3.02, "tensor": [[3.03, 0.01, -0.09], [0.09, 2.87, -0.26], [0.09, -0.06, 3.17]]}, {"site": "B1", "mean": 1.93, "tensor": [[2.84, 0, 0], [0, 0.72, 0.89], [0, 0.2, 2.22]]}, {"site": "B2", "mean": 2.12, "tensor": [[2.2, -0.01, -0.87], [-0.11, 2.67, -1.08], [-1.14, -1.29, 1.51]]}, {"site": "O1", "mean": -2.08, "tensor": [[-3.11, 0, 0], [0, -1.53, -0.25], [0, -0.05, -1.61]]}, {"site": "O2", "mean": -2.29, "tensor": [[-1.72, -0.37, 0.64], [-0.37, -2.04, 0.93], [0.65, 0.82, -3.1]]}, {"site": "O3", "mean": -2.1, "tensor": [[-2.31, -0.12, 0.17], [-0.04, -2.51, 0.63], [0.2, 0.84, -1.49]]}, {"site": "O4", "mean": -2.06, "tensor": [[-2.35, 0.35, -0.4], [0.12, -2.27, -0.14], [-0.61, -0.14, -1.56]]}, {"site": "O5", "mean": -2.04, "tensor": [[-2.27, 0.42, 0.28], [0.57, -1.7, -0.27], [0.07, 0.02, -2.15]]}, {"site": "Br", "mean": -1.51, "tensor": [[-1.37, 0, -0.47], [0, -1.34, 0], [-0.45, 0, -1.84]]}]}, "structure": {"cell": {"a": 10.576, "b": 14.161, "c": 8.139}, "sites": [["Ba", "4a", 0.2399, 0, 0], ["Ba", "4b", 0, 0.3481, 0.25], ["Ba", "4b", 0, 0.6485, 0.25], ["Pb", "8c", 0.1521, 0.1185, 0.4157], ["B", "4a", 0.619, 0, 0], ["B", "8c", 0.2121, 0.2179, 0.0422], ["O", "4a", 0.489, 0, 0], ["O", "8c", 0.139, 0.1622, 0.1439], ["O", "8c", 0.1636, 0.3033, 0.9892], ["O", "8c", 0.169, 0.3103, 0.4937], ["O", "8c", 0.1823, 0.4937, 0.8503], ["Br", "4b", 0, 0.9126, 0.25]], "relaxed_in": "r²SCAN", "starting_structure": "a calculated one from the Materials Project"}, "ground_state": {"method": "r²SCAN", "program": "dft", "energy_above_hull_meV_per_atom": 0, "magnetic_order": "none"}, "notes_on_the_results": {"notes": ["Those differ slightly, which adds to the error of any difference between the runs, and can by itself fail a check.", "The field's k-mesh was a little too coarse. So HSE06's response is corrected by two thirds of the change that r²SCAN shows from that mesh to a converged one, since HSE06's electronic permittivity changed by about that share in our tests. Uncorrected, the mean electronic permittivity is 3.53."]}, "run_times": {"this_property": ["HSE06 single point (36 atoms, 6 k-points): 33 s on 16 vCPUs (Intel Xeon).", "HSE06 DFPT permittivity and Born charges with their ground state (36 atoms, 6 k-points): 15 min on 32 vCPUs (Intel Xeon).", "r²SCAN DFPT permittivity and Born charges with their ground state (36 atoms, 6 k-points): 2.5 min on 16 vCPUs (Intel Xeon).", "r²SCAN DFPT permittivity and Born charges with their ground state (36 atoms, 3×3×3 k-mesh, further k-points of its own for the field's response): 53 s on 16 vCPUs (Intel Xeon).", "Together these used 9.0 vCPU-hours."]}}